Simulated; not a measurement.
{"series": "AlI3* → AlI2* + I* on RhAl(110)", "what_changes": "the layer that covers the face", "about": "These values are gathered from the members' own records, and the series may have further members that aren't given here. A pair of members is compared in the methods that have both. The methods disagree on it if two put it in opposite orders, each by more than any stated margin, and it's otherwise too close to tell if one is within that margin. Signs are counted likewise. A percentage is null where the mean size is within the margin. Agreement between methods doesn't show that they're right.", "quantities": [{"quantity": "the top above the free molecule, in eV", "methods_and_checks": ["Plane-wave PAW DFT. rev-vdW-DF2 made the structures and vibrations, from starts that learned potentials proposed, and r²SCAN+rVV10, optB88-vdW and RPBE are single points on those structures. optB88-vdW is close kin to rev-vdW-DF2, so their agreement shows little. RPBE has no dispersion, so it binds large fragments too weakly, to the slab and to each other. A star marks what is adsorbed. Energies are electronic, with no zero-point energy unless they say so. PET-MAD ran with D3 dispersion. A covered cell keeps its whole layer, and no barrier to getting through that is counted. Against 15 barriers of small molecules on Ru, Rh, Ir and NiAl, derived from measurements (three are those of functionals that match molecular beams, one of them RPBE), the mean absolute error was 0.41 eV (46% of the mean size) in rev-vdW-DF2, 0.50 (55%) in r²SCAN+rVV10, 0.35 (39%) in optB88-vdW and 0.16 (18%) in RPBE. On average rev-vdW-DF2 put the 7 from the gas 0.56 eV (77%) too low, the 5 splittings on the surface 0.29 eV (31%) too low and the 3 recombinations 0.28 eV (22%) too high. In rev-vdW-DF2, 29 differences between them of over 0.2 eV (0.87 on average) were 58% off, and 86% had the right sign. So rev-vdW-DF2 missed our pass mark (0.2 eV and 25%, with differences under 50% off and 85% right in sign). RPBE met it. Trends between faces are barely tested. No measured case had a halogen, a precursor or a large ligand, or was on Mo or a silicide. That check is of clean faces. Among spectators only two values were checked, water's binding among O on Ru and CO's barrier to burning among O on Rh (with 0.44 of a layer, against the measured 0.5), and the mean absolute error was 0.18 eV (20% of the mean size) in rev-vdW-DF2, 0.33 (37%) in r²SCAN+rVV10, 0.18 (21%) in optB88-vdW and 0.27 (30%) in RPBE. These are too few for a pass."], "members": [{"member": "CH2CHCH2*, 3 in the cell, or 3.0 a nm²", "note": "On the lowest proposed path DFT found no saddle, and its products relaxed straight back to the reactants. The path may rise further, so the barrier is a lower bound for it. Its own record lists doubts.", "rev-vdW-DF2": -1.54, "r²SCAN+rVV10": -1.79, "optB88-vdW": -1.58, "RPBE": 0.53}, {"member": "PF3*, 3 in the cell, or 3.0 a nm²", "note": "On the lowest proposed path DFT found no saddle, and its start relaxed straight to the products. Its own record lists doubts. ", "rev-vdW-DF2": -2.49, "r²SCAN+rVV10": -2.95, "optB88-vdW": -2.47, "RPBE": -0.35}, {"member": "I*, 5 in the cell, or 4.9 a nm²", "note": "On the lowest proposed path DFT found no saddle, and its products relaxed straight back to the reactants. The path may rise further, so the barrier is a lower bound for it. Its own record lists doubts.", "rev-vdW-DF2": -0.25, "r²SCAN+rVV10": -0.32, "optB88-vdW": -0.22, "RPBE": 1.88}, {"member": "Cl*, 6 in the cell, or 5.9 a nm²", "note": "Its own record lists doubts.", "rev-vdW-DF2": -1.66, "r²SCAN+rVV10": -1.73, "optB88-vdW": -1.61, "RPBE": 0.35}, {"member": "F*, 12 in the cell, or 11.9 a nm²", "note": "Its own record lists doubts. ", "r²SCAN+rVV10": -3.06, "optB88-vdW": -2.54, "RPBE": -0.69}, {"member": "Al*, 16 in the cell, or 15.8 a nm²", "note": "Its own record lists doubts.", "rev-vdW-DF2": -2.27, "r²SCAN+rVV10": -1.99, "optB88-vdW": -2.4, "RPBE": -1.22}, {"member": "Rh*, 16 in the cell, or 15.8 a nm²", "note": "The Al–I distance is already 3.40 Å in the minimum before this saddle, as such a bond is stretched in the reactant too. Its own record lists doubts.", "rev-vdW-DF2": -4.74, "r²SCAN+rVV10": -5.24, "optB88-vdW": -4.54, "RPBE": -2.9}]}]}